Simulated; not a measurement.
{"formula": "LiInS2", "space_group": "Pna2_1", "property": "spin–orbit splittings at the band edges", "method": {"name": "r²SCAN with spin–orbit coupling", "program": "dft", "known_error": "In our tests on 11 semiconductors with no atom heavier than tellurium, r²SCAN's split-off energies were typically 5% under the measured ones (in Carrier and Wei, arXiv:cond-mat/0403409), while its gaps are usually too narrow, and its spin splittings have had only one test against measurement (Sakano et al., arXiv:1205.3005)."}, "notes": ["The bands, and so the gap, were made self-consistent with spin–orbit coupling, with no atom moved.", "The remaining notes are on the crystal's structure and ground state.", "The gap in r²SCAN is typically 20 to 30% too narrow, by our tests."], "values": {"r²SCAN_gap_without_the_coupling_eV": 2.76, "r²SCAN_gap_with_the_coupling_eV": 2.74, "valence_top_at": "Γ", "conduction_bottom_at": "Γ", "valence_split_off_energy_eV": 0.077, "valence_spin_splitting_meV": 0, "valence_spin_splitting_coefficient_α_eV_Å": 0.09, "conduction_spin_splitting_meV": 0, "conduction_spin_splitting_coefficient_α_eV_Å": "under 0.05"}, "measured": ["The measured band gap is 3.72 eV, a direct gap, at 80 K, on a single crystal, taken here to be of the form with space group Pna2_1 (Fossier et al., arXiv:physics/0307082, 2003).", "A measured gap includes the effects of vibrations and of spin–orbit coupling, which usually narrow it, and an optical one is lower again by the exciton's binding. Where the gap is indirect, a value that isn't said to be direct or indirect may be the lowest direct gap.", "Measured: band gap 3.6 eV.", "Measured: band gap 3.57 eV (298 K).", "Measured: band gap 3.57 eV (orthorhombic, direct)."], "structure": {"cell": {"a": 6.934, "b": 8.095, "c": 6.527}, "sites": [["Li", "4a", 0.0852, 0.1242, 0], ["In", "4a", 0.0812, 0.6256, 0.0019], ["S", "4a", 0.081, 0.6279, 0.3818], ["S", "4a", 0.083, 0.1231, 0.3751]], "relaxed_in": "r²SCAN", "starting_structure": "a measured one from the Crystallography Open Database"}, "ground_state": {"method": "r²SCAN", "program": "dft", "energy_above_hull_meV_per_atom": 0, "magnetic_order": "none"}, "notes_on_the_results": {"notes": ["Without the coupling, the valence edge at Γ has three levels within 46 meV. With it, the second pair of levels there lies 23 meV lower than the first, and the third 98 meV lower. That fits one threefold level which the crystal field has split, with a split-off energy of 77 meV, though the levels' orbitals weren't examined.", "Without the coupling, the conduction edge isn't a threefold level that lies clear of the other bands, so it gets no split-off energy.", "Spins at the valence edge: the band's two branches lie within 1 meV of each other. Near Γ they part by 2αk, with a linear coefficient α of 0.09 eV Å along [1 0 0] and next to nothing across it. The spins keep mostly to one axis, along [0 1 0]. Their component along it makes up 100% of their squared length, with each direction of k weighted by its splitting squared. But the spin–orbit field that splits the branches keeps less to one axis than the spins do, since they follow it more fully along some axes than along others. The field's share, which is the largest α² over the sum of α² along α's three principal axes, is 96%, and counts as the overall share. Rashba's pattern makes up 47% of the spins' squared length, with the same weights.", "Spins at the conduction edge: the band's two branches lie within 1 meV of each other. Near Γ they have no splitting that is linear in k, or one with a coefficient under 0.05 eV Å."]}, "run_times": {"this_property": ["r²SCAN+SOC single point with band energies (16 atoms, 36 k-points, with a search for the band edges over many further k-points): 73 s on 16 vCPUs (Intel Xeon)."]}}